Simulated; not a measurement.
{"formula": "SmOsSi3", "space_group": "I4mm", "property": "optical response and colour of a metal", "method": {"name": "r²SCAN", "program": "our DFT code", "known_error": "In our tests on 21 metals, its reflectance near 633 nm missed the measured one by 4 percentage points in the median, but by 19 to 28 in copper, TiN and AuAl₂, and in an earlier test by 38 in VN."}, "notes": ["The spectrum is that of independent particles, without local fields or spin–orbit coupling. The free electrons' damping isn't calculated, but taken as 0.1 eV. The transitions between bands are smeared by 0.1 eV, and their lifetimes, which would smooth peaks and dips, are left out.", "A reflectance is a flat surface's at normal incidence, and the colour is that of its mirror reflection in daylight. They and ε are means over polarisations. The film is free-standing and has that mean ε, and the sunlight is AM1.5G. The sphere is far smaller than the wavelength, and a value for a range is a mean over photon energy.", "The 4f electrons of Sm are held in the core, so every transition from or to them is missing.", "The lowest plasmon is taken as the first energy at which ε₁ rises through zero with an ε₂ under 2, or under 5 if that zero is sharp. The strongest peak of energy loss can lie far higher. Over 8 eV ε₁ often grazes zero, so the plasmon can be many eV wide, and another zero could have counted. Its energy hasn't been tested against measurement.", "The remaining notes are on the crystal's structure and ground state.", "Sm is calculated as trivalent, with its 4f electrons held in the core, so their moment and levels are left out. Its PAW file is pslibrary's, regenerated with an added f projector that was set by agreement with VASP.", "The ground state's values with spin–orbit coupling are our DFT code's without it, plus the changes that VASP finds in r²SCAN, since our DFT code can't add it with our PAW files that hold 4f electrons in the core."], "structure": {"cell": {"a": 4.209, "c": 9.918}, "sites": [["Sm", "2a", 0, 0, 0], ["Os", "2a", 0, 0, 0.3433], ["Si", "2a", 0, 0, 0.5779], ["Si", "4b", 0, 0.5, 0.2362]], "relaxed_in": "r²SCAN", "starting_structure": "a calculated one from the Materials Project"}, "values": {"unscreened_plasma_energy_of_free_electrons_eV": 4.3, "least_unscreened_plasma_energy_over_polarisations_eV": 3.89, "polarisation_of_plasmon_and_onset": "along c", "lowest_plasmon_eV": 18.25, "interband_onset_eV": null, "reflectance_percent": {"450 nm": 55, "550 nm": 53, "633 nm": 54, "650 nm": 55}, "permittivity_at_633_nm": {"ε1": 3.7, "ε2": 25}, "interband_ε2": {"0.5 eV": 9.9, "0.75 eV": 14, "1 eV": 32, "1.25 eV": 30, "1.5 eV": 24, "2 eV": 24, "3 eV": 15, "5 eV": 10}, "colour_CIELAB": {"L*": 78, "a*": -1, "b*": -2, "C*": 2}, "sunlight_absorbed_by_an_opaque_piece_percent": 44, "daylight_through_a_10_nm_film_percent": 18, "width_of_hyperbolic_range_eV": 0.0, "absorption_of_a_small_sphere_in_water_um2_per_um3": {"400 to 700 nm": 12, "700 to 1350 nm": 4.2}, "mean_interband_ε2_from_800_to_2500_nm": 23}, "ground_state": {"method": "r²SCAN", "program": "our DFT code", "energy_above_hull_meV_per_atom": 21, "magnetic_order_without_4f_moments": "none"}, "notes_on_the_results": {"notes": ["The free electrons' plasma energy is 4.30 eV (3.9 across c and 5.0 along c). The plasmon is given for light polarised along c, where the crystal conducts best. That polarisation's ε₁ first rises through zero at 0.80 eV, but with an ε₂ of 24 that is too damped to count as a plasmon. The lowest zero that is sharp, or has little loss, is the plasmon at 18.25 eV.", "Up to 8 eV, the mean ε₂ of the transitions between bands has local peaks of 38 at 1.1 eV and 30 at 1.8 eV. For light polarised along c, the ε₂ of the transitions between bands is already over 1 at 0.3 eV, the lowest energy that is looked at, so no onset is given. A clear window, in which it stays under 1 just above the plasmon, is looked for only where the plasmon lies under 5 eV.", "At 633 nm, by axis, ε is 4.4 + 32i across c and 2.3 + 12i along c. Depending on the polarisation, it reflects 59% across c and 43% along c, a contrast of 16 points.", "The absorption of a small sphere of it in water has no strong, clear peak between 0.5 and 5 eV, but rises to 43 μm² per μm³ by 5 eV. The sphere's plasmon needs ε₁ near −3.5 and a small ε₂.", "From 2.38 eV to 3.78 eV, ε₁ is negative for one polarisation and positive for another, and that is the widest of several such stretches. But to count as hyperbolic it has to be larger in size than ε₂ in both, and no such range is 0.05 eV wide. Within that stretch it comes nearest at 3.34 eV, where ε is −3.4 + 14i across c and 3.3 + 13i along c."]}, "run_times": {"this_property": ["Our DFT code, r²SCAN single point with independent-particle optics (5 atoms, 600 k-points, 37 empty bands): 2.6 min on 4 vCPUs (AMD EPYC)."]}}